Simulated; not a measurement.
{"formula": "TiRh5Ga4", "space_group": "P4/mmm", "property": "Bader charges", "method": {"name": "r²SCAN, with Bader's analysis of the density", "program": "our DFT code", "known_error": "In our tests on over 100 crystals, our DFT code's and VASP's mean charges of an element differed by 0.01 e in the median, and by about 0.3 e at most, in perchlorates, where our DFT code's match a calculation with all the electrons."}, "notes": ["Sites are numbered by element in the order of the structure's list, and are given only where an element's atoms differ by 0.05 e or more.", "A Bader charge is not an oxidation state: in a salt it's usually smaller, and in an alloy it also counts how the atoms share the space.", "Our own script averages the atoms' charges, and gives any maximum of the density on a bond between two like atoms of a non-metal or metalloid to those atoms.", "Electrons between the atoms, as in an electride, count as an atom's unless the density has a maximum there."], "values": {"mean_charges_e": {"Ti": 1.48, "Rh": -0.82, "Ga": 0.65}, "charges_of_unlike_sites_e": {"Rh1": -0.67, "Rh2": -1.03, "Rh3": -0.67, "Ga1": 0.62, "Ga2": 0.68}, "mean_basin_volumes_Å3": {"Ti": 9.7, "Rh": 17.0, "Ga": 10.8}}, "structure": {"cell": {"a": 2.951, "c": 15.825}, "sites": [["Ti", "1a", 0, 0, 0], ["Rh", "1d", 0.5, 0.5, 0.5], ["Rh", "2h", 0.5, 0.5, 0.1096], ["Rh", "2h", 0.5, 0.5, 0.3073], ["Ga", "2g", 0, 0, 0.2064], ["Ga", "2g", 0, 0, 0.4027]], "relaxed_in": "r²SCAN", "starting_structure": "a calculated one from the Alexandria database"}, "ground_state": {"method": "r²SCAN", "program": "our DFT code", "energy_above_hull_meV_per_atom": 55, "magnetic_order": "none"}, "run_times": {"this_property": ["Our DFT code, r²SCAN single point with Bader charges (10 atoms, 676 k-points): 37 s on 4 vCPUs (AMD EPYC)."]}}